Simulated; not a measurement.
{"series": "Permittivity and gap: perovskite AZrO₃ with 1 La for A and 1 Na for A in 8 formula units, in the lowest arrangement found, stress-free", "what_changes": "A", "about": "These values are gathered from the members' own records, and the series may have further members that aren't given here. A pair of members is compared in the methods that have both. The methods disagree on it if two put it in opposite orders, each by more than any stated margin, and it's otherwise too close to tell if one is within that margin. Signs are counted likewise. A percentage is null where the mean size is within the margin. Agreement between methods doesn't show that they're right.", "quantities": [{"quantity": "1000 over the mean static permittivity", "methods_and_checks": ["DFT in VASP at 0 K, in small ordered cells, from structures that the learned potential PET-MAD proposed. Each functional has its own relaxations. A ferroelectric cell's permittivity is that of one frozen domain. So a dopant or strain that makes it more polar can lower it here, and yet raise it at room temperature, by bringing the Curie point nearer. No such permittivity has a check against measurements. Of the checks against measurements that bear on such cells, r²SCAN+rVV10 passed 2 and missed 1, as the members' records say. It missed the check of changes with doping and alloying. A doped cell is one arrangement in one shape of cell, either of which can decide the sign of a change."], "members": [{"member": "Ba", "r²SCAN+rVV10": 19.1, "PBEsol": 17.3, "LDA": 21.5}, {"member": "Sr", "note": "By formal charges, its ions' shifts give a polarisation in µC/cm² of 5.7 in r²SCAN+rVV10, 6.5 in PBEsol and 6.8 in the LDA. Its own record lists a doubt.", "r²SCAN+rVV10": 29.0, "PBEsol": 27.1, "LDA": 30.1}], "agreement": {"margin": 0.4, "all methods": {"on_each_member's_sign": {"agree": 2, "disagree": 0}, "on_each_pair's_order": {"agree": 1, "disagree": 0}}, "PBEsol against r²SCAN+rVV10": {"on_each_member's_sign": {"agree": 2, "disagree": 0}, "on_each_pair's_order": {"agree": 1, "disagree": 0}, "mean_difference": -1.85, "mean_absolute_difference_as_percent_of_the_mean_size": 7.7, "mean_absolute_difference_in_changes_between_members_as_percent_of_their_mean_size": 1.0}, "LDA against r²SCAN+rVV10": {"on_each_member's_sign": {"agree": 2, "disagree": 0}, "on_each_pair's_order": {"agree": 1, "disagree": 0}, "mean_difference": 1.75, "mean_absolute_difference_as_percent_of_the_mean_size": 7.3, "mean_absolute_difference_in_changes_between_members_as_percent_of_their_mean_size": 13.1}}}, {"quantity": "the permittivity between fields of ±1 MV/cm along the most polarisable axis", "methods_and_checks": ["DFT in VASP at 0 K, in small ordered cells, from structures that the learned potential PET-MAD proposed. Each functional has its own relaxations. For such cells it has no check against measurements. A doped cell is one arrangement in one shape of cell, either of which can decide the sign of a change."], "members": [{"member": "Ba", "r²SCAN+rVV10": 62.2, "PBEsol": 69.8, "LDA": 49.4}, {"member": "Sr", "note": "Its own record lists a doubt.", "r²SCAN+rVV10": 33.8, "PBEsol": 37.2, "LDA": 33.0}], "agreement": {"margin": 1.5, "all methods": {"on_each_member's_sign": {"agree": 2, "disagree": 0}, "on_each_pair's_order": {"agree": 1, "disagree": 0}}, "PBEsol against r²SCAN+rVV10": {"on_each_member's_sign": {"agree": 2, "disagree": 0}, "on_each_pair's_order": {"agree": 1, "disagree": 0}, "mean_difference": 5.5, "mean_absolute_difference_as_percent_of_the_mean_size": 11.5, "mean_absolute_difference_in_changes_between_members_as_percent_of_their_mean_size": 14.8}, "LDA against r²SCAN+rVV10": {"on_each_member's_sign": {"agree": 2, "disagree": 0}, "on_each_pair's_order": {"agree": 1, "disagree": 0}, "mean_difference": -6.8, "mean_absolute_difference_as_percent_of_the_mean_size": 14.2, "mean_absolute_difference_in_changes_between_members_as_percent_of_their_mean_size": 42.3}}}, {"quantity": "the gap, in eV", "methods_and_checks": ["DFT in VASP at 0 K, in small ordered cells, from structures that the learned potential PET-MAD proposed. Each functional has its own relaxations, but for the hybrids and any G₀W₀, which are on the r²SCAN+rVV10 structures. Of the checks against measurements that bear on such cells, HSE06 passed 1 and missed none, as the members' records say. A doped cell is one arrangement in one shape of cell, either of which can decide the sign of a change."], "members": [{"member": "Ba", "r²SCAN+rVV10": 3.94, "PBEsol": 3.41, "LDA": 3.44, "HSE06": 4.97, "dielectric-dependent hybrid": 5.29}, {"member": "Sr", "note": "Its own record lists a doubt.", "r²SCAN+rVV10": 4.37, "PBEsol": 3.84, "LDA": 3.88, "HSE06": 5.45, "dielectric-dependent hybrid": 5.86}], "agreement": {"margin": 0.02, "all methods": {"on_each_member's_sign": {"agree": 2, "disagree": 0}, "on_each_pair's_order": {"agree": 1, "disagree": 0}}, "PBEsol against r²SCAN+rVV10": {"on_each_member's_sign": {"agree": 2, "disagree": 0}, "on_each_pair's_order": {"agree": 1, "disagree": 0}, "mean_difference": -0.53, "mean_absolute_difference_as_percent_of_the_mean_size": 12.8, "mean_absolute_difference_in_changes_between_members_as_percent_of_their_mean_size": 0.0}, "LDA against r²SCAN+rVV10": {"on_each_member's_sign": {"agree": 2, "disagree": 0}, "on_each_pair's_order": {"agree": 1, "disagree": 0}, "mean_difference": -0.495, "mean_absolute_difference_as_percent_of_the_mean_size": 11.9, "mean_absolute_difference_in_changes_between_members_as_percent_of_their_mean_size": 2.3}, "HSE06 against r²SCAN+rVV10": {"on_each_member's_sign": {"agree": 2, "disagree": 0}, "on_each_pair's_order": {"agree": 1, "disagree": 0}, "mean_difference": 1.05, "mean_absolute_difference_as_percent_of_the_mean_size": 25.4, "mean_absolute_difference_in_changes_between_members_as_percent_of_their_mean_size": 11.6}, "dielectric-dependent hybrid against r²SCAN+rVV10": {"on_each_member's_sign": {"agree": 2, "disagree": 0}, "on_each_pair's_order": {"agree": 1, "disagree": 0}, "mean_difference": 1.42, "mean_absolute_difference_as_percent_of_the_mean_size": 34.2, "mean_absolute_difference_in_changes_between_members_as_percent_of_their_mean_size": 32.6}}}]}